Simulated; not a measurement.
{"formula": "AgBiO(SeO4)", "space_group": "C2/c", "property": "band gap", "method": {"name": "HSE06, without phonons or spin–orbit coupling, but for the values that name the coupling", "program": "dft", "known_error": "In our tests on 56 compounds of Tl, Pb or Bi, HSE06 without spin–orbit coupling missed the measured gap by 0.5 eV on average, and was usually too wide."}, "notes": ["The change that spin–orbit coupling makes to the gap is from HSE06 made self-consistent with it.", "In our tests on 16 gaps under 4 eV, HSE06 with the coupling was 0.2 eV narrower than measured on average, and it can be 1 eV narrower in an ionic crystal.", "Coordinates of k are in the reciprocal axes of the conventional cell."], "structure": {"cell": {"a": 7.88, "b": 9.309, "c": 8.141, "beta": 116.94}, "sites": [["Ag", "4e", 0, 0.323, 0.25], ["Bi", "4a", 0, 0, 0], ["Se", "4e", 0, 0.6623, 0.25], ["O", "4e", 0, 0.0947, 0.25], ["O", "8f", 0.0931, 0.2374, 0.6445], ["O", "8f", 0.1621, 0.4478, 0.9007]], "relaxed_in": "r²SCAN", "starting_structure": "a calculated one from the Alexandria database"}, "values": {"band_gap_eV": 1.74, "gap_type": "indirect", "valence_top_at": "zone-boundary point k = (0, 1, 0)", "conduction_bottom_at": "Γ", "least_direct_gap_eV": 1.86, "least_direct_gap_at": "Γ", "band_gap_with_spin_orbit_eV": 1.43, "least_direct_gap_with_spin_orbit_eV": 1.55}, "ground_state": {"method": "r²SCAN", "program": "dft", "energy_above_hull_meV_per_atom": 126, "band_gap_eV": 1.04, "band_gap_with_spin_orbit_eV": 0.82, "magnetic_order": "none"}, "run_times": {"this_property": ["HSE06 single point with band energies, 2 runs (16 atoms): 14 s (18 k-points, bands at 2 k-points) and 39 s (63 k-points, bands at 5 k-points) on 16 vCPUs (AMD EPYC).", "HSE06+SOC single point with band energies (16 atoms, 18 k-points, bands at 2 k-points): 36 s on 32 vCPUs (AMD EPYC).", "Together these used 33 vCPU-minutes."]}}